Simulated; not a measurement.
{"formula": "ZrFe2Zn20", "space_group": "Fd-3m", "property": "relaxed structure and formation energy", "method": {"name": "r²SCAN", "program": "dft", "known_error": "On magnetic metals in our tests, it missed measured formation enthalpies by 0.08 eV per atom and volumes by 2% on average. Its competing phases and elements may have used any of our builds. Put on one zero, their energies agreed within 0.13 meV per atom in nine of ten, but about one magnetic run in fifty ended in another state."}, "notes": ["A learned potential took the relaxation's first steps, and DFT finished it. No distortion of lower symmetry was looked for, except any that an order of spins or orbitals brings, so the crystal may be unstable against one.", "The hull is built from a list of measured and predicted phases of these elements, in the same method. Most of those were relaxed by a learned potential and then loosely by DFT, which in a few left the potential's cell as it was.", "In our tests the cohesive energies of 22 transition metals missed by 0.4 eV per atom on average, and a compound carries its elements' errors in proportion.", "The states at the Fermi level are averaged over about 0.1 eV.", "A label such as Zn1 counts that element's sites, in the structure's order.", "The formation energy is relative to ω-Zr (lower in r²SCAN than its usual form), ferromagnetic bcc Fe and hcp Zn.", "Our list of phases has no other structure of this formula, so none was compared.", "r²SCAN puts the magnetic metals Cr, Fe and Co too low in energy beside many of their compounds, so one that has been made can seem unstable, most of all where that element is among its competing phases. In our tests, the formation energies of CoSb, Co₂P, Zr₂Co, HfCo₂, FeGe, FeSi and Cr₃Si lay about 0.1 to 0.2 eV per atom above measured ones, but those of Pt's alloys with Cr or Fe (CrPt₃, FePt, FePt₃ and Fe₃Pt) lay about as far below.", "r²SCAN can give a metal moments that are too large, or that the real one lacks, and can choose the wrong order."], "caution": "Some of these results are doubtful; see the notes after them.", "values": {"formation_energy_eV_per_atom": -0.115, "energy_above_hull_meV_per_atom": 0, "cohesive_energy_eV_per_atom": 2.05, "band_gap_eV": 0.0, "states_at_fermi_level_per_eV_per_atom": 0.28, "unenhanced_sommerfeld_coefficient_mJ_per_K2_per_mol_of_atoms": 0.66, "density_g_per_cm3": 7.66, "volume_Å3_per_atom": 14.24, "magnetic_order": "ferromagnetic", "kind_of_order_is_decided_in_this_method": false, "net_moment_μB_per_formula_unit": 2.92, "dimensions_of_bonding": 3, "is_polar": false, "nearest_neighbours_Å": {"Fe–Zn": 2.44, "Zn–Zn": 2.55, "Zr–Zn": 2.98}, "neighbours": {"Zr": "16 Zn (4 at 2.98 and 12 at 3.03 Å)", "Fe": "12 Zn (6 at 2.44 and 6 at 2.68 Å) [icosahedron]", "Zn1": "12 Zn at 2.94 Å and 2 Zr at 2.98 Å", "Zn2": "2 Fe at 2.44 Å and 10 Zn (2 at 2.60, 4 at 2.66 and 4 at 2.72 Å)", "Zn3": "10 Zn at 2.55 to 2.94 Å, 1 Fe at 2.68 Å and 1 Zr at 3.03 Å"}, "lowest_mixture_of_other_formulas": [{"formula": "ZrZn12", "space_group": "I4/mmm", "share_of_atoms": 0.565, "formation_energy_eV_per_atom": -0.151, "structure_is_from": "Alexandria"}, {"formula": "Fe4Zn9", "space_group": "I-43m", "share_of_atoms": 0.237, "formation_energy_eV_per_atom": -0.031, "structure_is_from": "the Materials Project"}, {"formula": "FeZn13", "space_group": "C2/m", "share_of_atoms": 0.198, "formation_energy_eV_per_atom": -0.009, "structure_is_from": "the Materials Project"}], "energy_above_that_mixture_meV_per_atom": -20}, "structure": {"origin_choice": 2, "cell": {"a": 13.786}, "sites": [["Zr", "8a", 0.125, 0.125, 0.125], ["Fe", "16d", 0.5, 0.5, 0.5], ["Zn", "16c", 0, 0, 0], ["Zn", "48f", 0.4888, 0.125, 0.125], ["Zn", "96g", 0.0596, 0.0596, 0.3245]], "relaxed_in": "r²SCAN", "before_relaxation": {"source": "a calculated one from the Materials Project", "space_group": "Fd-3m", "origin_choice": 2, "cell": {"a": 13.991}, "sites": [["Zr", "8a", 0.125, 0.125, 0.125], ["Fe", "16d", 0.5, 0.5, 0.5], ["Zn", "16c", 0, 0, 0], ["Zn", "48f", 0.4887, 0.125, 0.125], ["Zn", "96g", 0.0596, 0.0596, 0.3243]]}}, "notes_on_the_results": {"notes": ["The relaxed crystal is itself among the listed phases, one from the Materials Project, and the Materials Project or the COD lists a sample in its space group.", "The magnetic order is undecided, since the lowest states are too close to rank with confidence."]}, "run_times": {"relaxation_and_ground_state": ["The learned potential PET-OMat, first guess at the structure, which DFT may not use (46 atoms): 9 s on 4 vCPUs (AMD EPYC).", "r²SCAN single point (46 atoms, 16 k-points, spin-polarised): 30 s on 4 vCPUs (AMD EPYC).", "r²SCAN single point, 11 runs: from 12 s (46 atoms, 4×4×4 k-mesh, light settings) to 1.8 min (92 atoms, 32 k-points, spin-polarised, light settings) on 16 vCPUs (AMD EPYC), summing to 8.9 min.", "r²SCAN relaxation, 4 runs (46 atoms, spin-polarised): from 38 s to 86 s (both of those: 4×4×4 k-mesh, 4 steps) on 16 vCPUs (AMD EPYC), summing to 4.2 min.", "r²SCAN relaxation, 3 runs (46 atoms, spin-polarised): from 23 min (5×5×5 k-mesh, 4 steps) to 28 min (4×4×4 k-mesh, 4 steps) on 32 vCPUs (AMD EPYC), summing to 76 min.", "r²SCAN single point, 3 runs (46 atoms, 5×5×5 k-mesh, spin-polarised): 8.2 to 22 min each on 32 vCPUs, summing to 39 min.", "r²SCAN single point with band energies (46 atoms, 5×5×5 k-mesh, bands at 32 k-points, spin-polarised): 77 s on 16 vCPUs (AMD EPYC).", "Together these used 65 vCPU-hours."]}}